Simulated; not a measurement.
{"formula": "BaMg2Hf2O7", "space_group": "I4/mmm", "property": "lattice thermal conductivity", "of": {"temperature_K": 300}, "method": {"name": "the phonons' Boltzmann equation with three-phonon, four-phonon and isotope scattering, and wave-like tunnelling between branches, on forces from r²SCAN", "program": "The DFT code, phono3py 4.13 and FourPhonon 1.3, with our own scripts for the force constants", "known_error": "In our test of r²SCAN near 300 K on 7 crystals with such strongly damped phonons, it was typically a factor of 1.4 from the measured value, and mostly too low."}, "notes": ["The crystal is taken as perfectly ordered, and any mixing of its elements on one kind of site, as in a solid solution, would usually lower the conductivity, and greatly if their masses differ widely.", "The conductivity is a mean over directions, for the perfect lattice as it is at 0 K, whether or not that survives to this temperature.", "The force constants were fitted to the forces in 76 randomly displaced supercells, with Born charges found by perturbation theory with r²SCAN.", "The strongest bonds set the cubic forces' share, which says little of a loosely held atom.", "The carriers' medians are weighted by the heat that each mode carries, and that of the free path needn't be the product of the other two. These medians follow whichever modes still carry the heat, so more scattering can raise them.", "The carriers' speed along a direction is only its part that way, and the figures that name no direction are of the mean.", "Branches are counted from the lowest at each wavevector.", "The phonons' mesh has 726 wavevectors, and a listed mode's share of the heat is that of all its equivalent wavevectors together. The modes nearest Γ also stand for the longer waves that the mesh misses, so their shares, and those of the lowest frequencies, depend on the mesh.", "Tunnelling between branches is in the conductivity, and is left out of the shares of the heat and of the medians.", "Wavevectors q are in the reciprocal axes of the conventional cell.", "The values leave out spin–orbit coupling.", "The remaining notes are on the crystal's structure and ground state.", "The gap in r²SCAN is typically 20 to 30% too narrow, by our tests."], "caution": "Some of these results are doubtful; see the notes after them.", "structure": {"cell": {"a": 4.163, "c": 17.52}, "sites": [["Ba", "2a", 0, 0, 0], ["Mg", "4d", 0, 0.5, 0.25], ["Hf", "4e", 0, 0, 0.3823], ["O", "2b", 0, 0, 0.5], ["O", "4e", 0, 0, 0.2631], ["O", "8g", 0, 0.5, 0.1223]], "relaxed_in": "r²SCAN", "starting_structure": "a calculated one from the Alexandria database"}, "values": {"conductivity_W_per_m_K": 4.0, "conductivity_by_axis_W_per_m_K": {"a": 5.1, "b": 5.1, "c": 1.8}, "isotopically_pure_conductivity_W_per_m_K": 4.0, "conductivity_in_100_nm_grains_W_per_m_K": 3.2, "conductivity_by_axis_within_one_100_nm_grain_W_per_m_K": {"a": 4.0, "b": 4.0, "c": 1.4}, "frequency_below_which_heat_is_carried_in_100_nm_grains_cm-1": {"50%": 133, "90%": 382}, "percent_of_heat_by_the_lowest_three_branches_in_100_nm_grains": 35, "lattice_thermal_diffusivity_mm2_per_s": 1.5, "isochoric_heat_capacity_MJ_per_m3_K": 2.6, "heat_carriers": {"median_free_path_nm": 7.5, "median_speed_km_per_s": 2.9, "median_lifetime_ps": 3.1, "percent_of_heat_capacity_that_carries_half_the_heat": 2.1}, "heat_carriers_along_the_best_direction": {"median_speed_km_per_s": 2.3, "median_lifetime_ps": 2.6, "percent_of_heat_capacity_that_carries_half_the_heat": 1.7}, "heat_carriers_along_the_worst_direction": {"median_speed_km_per_s": 2.1, "median_lifetime_ps": 7.9, "percent_of_heat_capacity_that_carries_half_the_heat": 0.19}, "frequency_below_which_heat_is_carried_cm-1": {"50%": 92, "90%": 362}, "percent_of_heat_by_frequency_cm-1": {"0 to 50": 32, "50 to 100": 21, "100 to 150": 11, "150 to 200": 4, "200 to 250": 5, "250 to 300": 7, "300 to 350": 7, "350 to 400": 6, "400 to 450": 2, "over 450": 5}, "percent_of_heat_by_branch": {"1": 13, "2": 23, "3": 14, "4": 4, "5": 4, "6": 3, "7 to 36": 41}, "modes_that_carry_the_most_heat": [{"branch": 2, "at": "q = (1/11, 0, 0)", "equivalent_wavevectors": 4, "frequency_cm-1": 27, "speed_km_per_s": 3.5, "lifetime_ps": 100, "percent_of_heat": 10.4}, {"branch": 3, "at": "q = (1/11, 0, 0)", "equivalent_wavevectors": 4, "frequency_cm-1": 50, "speed_km_per_s": 6.3, "lifetime_ps": 14, "percent_of_heat": 4.6}, {"branch": 1, "at": "q = (1/11, 0, 1/3)", "equivalent_wavevectors": 8, "frequency_cm-1": 34, "speed_km_per_s": 3.2, "lifetime_ps": 26, "percent_of_heat": 3.7}, {"branch": 3, "at": "q = (1/11, 1/11, 0)", "equivalent_wavevectors": 4, "frequency_cm-1": 67, "speed_km_per_s": 5.8, "lifetime_ps": 14, "percent_of_heat": 3.2}, {"branch": 3, "at": "q = (1/11, 0, 1/3)", "equivalent_wavevectors": 8, "frequency_cm-1": 60, "speed_km_per_s": 5.4, "lifetime_ps": 5.9, "percent_of_heat": 2.4}, {"branch": 1, "at": "q = (1/11, 0, 0)", "equivalent_wavevectors": 4, "frequency_cm-1": 26, "speed_km_per_s": 3.3, "lifetime_ps": 22, "percent_of_heat": 2.1}, {"branch": 1, "at": "q = (1/11, 1/11, 0)", "equivalent_wavevectors": 4, "frequency_cm-1": 36, "speed_km_per_s": 3.1, "lifetime_ps": 23, "percent_of_heat": 1.6}, {"branch": 2, "at": "q = (1/11, 0, 1/3)", "equivalent_wavevectors": 8, "frequency_cm-1": 35, "speed_km_per_s": 3.2, "lifetime_ps": 8.0, "percent_of_heat": 1.1}], "heat_capacity_weighted_anharmonic_linewidth_percent_of_frequency": 4.2, "cubic_forces_at_classical_thermal_displacements_percent_of_harmonic": 13, "four_phonon_percent_of_heat_carrying_phonons_scattering": 14, "tunnelling_percent_of_conductivity": 13}, "ground_state": {"method": "r²SCAN", "program": "dft", "energy_above_hull_meV_per_atom": 54, "magnetic_order": "none"}, "notes_on_the_results": {"notes": ["The conductivity would be 18% higher without four-phonon scattering, and unchanged in the relaxation-time approximation.", "Our own correction for the longest sound waves, which phono3py's mesh samples poorly, gives 12% of the conductivity.", "The grains' walls are taken to scatter every phonon. The conductivity in grains includes 0.53 W/(m K) of tunnelling, which was calculated again with the walls' scattering added to the modes' widths. The values by axis within one grain include tunnelling.", "Tunnelling isn't calculated again for the mean values without four-phonon scattering and with one isotope of each element, but is held at 0.53 W/(m K).", "By the fitted force constants, the lowest optical mode at Γ is 90 cm⁻¹, moving the atoms mostly perpendicular to c, with 94% of its kinetic energy on Hf; and the lowest mode of the waves that double the cell, at the zone-boundary point q = (0, 0, 1), is 54 cm⁻¹, moving the atoms mostly perpendicular to c, with 53% of its kinetic energy on Hf and 41% on Ba. A mode can be low because its atoms are heavy, so these shares needn't show which atom is held most loosely.", "At 300 K its phonons are strongly damped. Heat then also shifts their frequencies, which is left out, and can change the value by a third or more.", "A separate calculation of its harmonic spectrum, by frozen waves, found no imaginary mode at its own wavevectors."]}, "run_times": {"this_property": ["Drawing of randomly displaced supercells: 1 s on 4 vCPUs (AMD EPYC).", "r²SCAN single point, 48 runs: from 8 s (48 atoms, 12 k-points) to 14 s (60 atoms, 2×2×2 k-mesh) on 16 vCPUs, summing to 8.1 min.", "r²SCAN single point, 32 runs: from 10 s (36 atoms, 6 k-points) to 26 s (36 atoms, 12 k-points) on 4 vCPUs (AMD EPYC), summing to 10 min.", "r²SCAN DFPT permittivity and Born charges with their ground state (12 atoms, 64 k-points, further k-points of its own for the field's response): 27 s on 4 vCPUs (AMD EPYC).", "phono3py and FourPhonon, phonon Boltzmann transport with three-phonon scattering and randomly sampled four-phonon processes, after a fit of force constants to given forces (12 atoms, 726 three-phonon q-points): 7.6 min on 16 vCPUs (AMD EPYC).", "Together these used 4.9 vCPU-hours."]}}